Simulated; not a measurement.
{"formula": "SrPd4CuSb2", "space_group": "R-3m", "property": "optical response and colour of a metal", "method": {"name": "r²SCAN", "program": "dft", "known_error": "In our tests on 21 metals, its reflectance near 633 nm missed the measured one by 4 percentage points in the median, but by 19 to 28 in copper, TiN and AuAl₂, and in an earlier test by 38 in VN."}, "notes": ["The spectrum is that of independent particles, without local fields or spin–orbit coupling. The free electrons' damping isn't calculated, but taken as 0.1 eV. The transitions between bands are smeared by 0.1 eV, and their lifetimes, which would smooth peaks and dips, are left out.", "A reflectance is a flat surface's at normal incidence, and the colour is that of its mirror reflection in daylight. They and ε are means over polarisations. The film is free-standing and has that mean ε, and the sunlight is AM1.5G. The sphere is far smaller than the wavelength, and a value for a range is a mean over photon energy.", "The lowest plasmon is taken as the first energy at which ε₁ rises through zero with an ε₂ under 2, or under 5 if that zero is sharp. The strongest peak of energy loss can lie far higher. Over 8 eV ε₁ often grazes zero, so the plasmon can be many eV wide, and another zero could have counted. Its energy hasn't been tested against measurement."], "values": {"unscreened_plasma_energy_of_free_electrons_eV": 4.67, "least_unscreened_plasma_energy_over_polarisations_eV": 2.47, "polarisation_of_plasmon_and_onset": "across c", "lowest_plasmon_eV": 12.16, "interband_onset_eV": null, "reflectance_percent": {"450 nm": 46, "550 nm": 57, "633 nm": 53, "650 nm": 54}, "permittivity_at_633_nm": {"ε1": 0.87, "ε2": 15}, "interband_ε2": {"0.5 eV": 49, "0.75 eV": 34, "1 eV": 18, "1.25 eV": 14, "1.5 eV": 12, "2 eV": 16, "3 eV": 7.1, "5 eV": 5.7}, "colour_CIELAB": {"L*": 79, "a*": -5, "b*": 9, "C*": 10}, "sunlight_absorbed_by_an_opaque_piece_percent": 41, "daylight_through_a_10_nm_film_percent": 30, "width_of_hyperbolic_range_eV": 0.06, "absorption_of_a_small_sphere_in_water_um2_per_um3": {"400 to 700 nm": 26, "700 to 1350 nm": 6.1}, "mean_interband_ε2_from_800_to_2500_nm": 23}, "structure": {"cell": {"a": 4.463, "c": 27.493}, "sites": [["Sr", "3a", 0, 0, 0], ["Pd", "6c", 0, 0, 0.1396], ["Pd", "6c", 0, 0, 0.4093], ["Cu", "3b", 0, 0, 0.5], ["Sb", "6c", 0, 0, 0.2401]], "relaxed_in": "r²SCAN", "starting_structure": "a calculated one from the Alexandria database"}, "ground_state": {"method": "r²SCAN", "program": "dft", "energy_above_hull_meV_per_atom": 98, "magnetic_order": "none"}, "notes_on_the_results": {"notes": ["The free electrons' plasma energy is 4.67 eV (5.4 across c and 2.5 along c). The plasmon is given for light polarised across c, where the crystal conducts best. That polarisation's ε₁ first rises through zero at 3.02 eV, but with an ε₂ of 6.0 that is too damped to count as a plasmon. The lowest zero that is sharp, or has little loss, is the plasmon at 12.16 eV.", "Up to 8 eV, the mean ε₂ of the transitions between bands has a local peak of 16 at 2.1 eV. For light polarised across c, the ε₂ of the transitions between bands is already over 1 at 0.3 eV, the lowest energy that is looked at, so no onset is given. A clear window, in which it stays under 1 just above the plasmon, is looked for only where the plasmon lies under 5 eV.", "At 633 nm, by axis, ε is −4.7 + 11i across c and 12 + 23i along c. Depending on the polarisation, it reflects 55% across c and 51% along c, a contrast of 3 points by the unrounded values.", "The absorption of a small sphere of it in water has no strong, clear peak between 0.5 and 5 eV, but rises to 59 μm² per μm³ by 5 eV. The sphere's plasmon needs ε₁ near −3.5 and a small ε₂.", "From 1.42 eV to 1.48 eV the crystal is hyperbolic: ε₁ is negative for one polarisation and positive for another, and in both larger in size than ε₂. The loss matters least at 1.44 eV, where ε is −14 + 13i across c and 12 + 11i along c. Its lower end is set by the positive ε₁, and just beyond it ε is 11 + 11i along c. Its upper end is set by the negative ε₁, and just beyond it ε is −13 + 13i across c."]}, "run_times": {"this_property": ["r²SCAN single point with independent-particle optics (8 atoms, 400 k-points, 138 bands, k·p interpolation between the k-points): 2.3 min on 4 vCPUs (Intel Xeon)."]}}